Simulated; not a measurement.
{"formula": "Mn2(BO3)F", "space_group": "Pnma", "property": "electronic permittivity and Born charges", "method": {"name": "HSE06 perturbation theory, with the ions held, on the structure from r²SCAN+U (U = 1.7 eV on Mn), in its magnetic order and averaged over that order's domains", "program": "dft", "known_error": "In our tests of HSE06 on 15 magnetic insulators, beside four in which it gave no value or didn't finish, the electronic permittivity was typically 6% from the measured one, and no crystal's mean error was much over 10%, except in two compounds of Eu, whose values were 20 and 51% too high."}, "notes": ["The indices and the reflectance, at normal incidence, hold well below the gap and above the vibrations, and the polarisability is by Clausius and Mossotti's relation. A single permittivity is a mean over directions, and the single index and the reflectance follow from the mean electronic permittivity. The principal indices are listed lowest first, and the birefringence is their spread.", "Tensors have x along a and y in the plane of a and b, and a Born tensor is that of the atom at its site's listed position, with a row for each direction of the field. An element's sites are numbered in the structure's order.", "The structure's stability wasn't tested in HSE06.", "The remaining notes are on the crystal's structure and ground state.", "In our tests on oxides of divalent Mn or Ni, the gap in r²SCAN with a U was mostly too narrow, by up to 1.8 eV.", "r²SCAN+U can choose the wrong magnetic order, or give one to a crystal that really has none."], "caution": "The crystal's structure or ground state is in some doubt; see the notes after the results.", "structure": {"cell": {"a": 9.755, "b": 3.281, "c": 9.642}, "sites": [["Mn", "4c", 0.0922, 0.25, 0.1766], ["Mn", "4c", 0.1386, 0.25, 0.5743], ["B", "4c", 0.1797, 0.25, 0.869], ["O", "4c", 0.0404, 0.25, 0.8531], ["O", "4c", 0.2364, 0.25, 0.0012], ["O", "4c", 0.2635, 0.25, 0.7532], ["F", "4c", 0.0082, 0.25, 0.3907]], "relaxed_in": "r²SCAN+U (U = 1.7 eV on Mn)", "starting_structure": "a guess, made by putting other elements into another crystal's structure, and relaxing or resizing it with learned potentials"}, "values": {"electronic_permittivity": 3.03, "refractive_index": 1.74, "principal_refractive_indices": [1.709, 1.747, 1.766], "birefringence": 0.057, "reflectance_below_the_gap": 0.073, "electronic_polarisability_Å3_per_formula_unit": 7.43, "electronic_permittivity_tensor": [[3.12, 0, 0], [0, 2.92, 0], [0, 0, 3.05]], "born_charges_e": [{"site": "Mn1", "mean": 2.4, "tensor": [[2.51, 0, -0.02], [0, 2.5, 0], [-0.1, 0, 2.2]]}, {"site": "Mn2", "mean": 2.38, "tensor": [[2.4, 0, 0.09], [0, 2.42, 0], [0.06, 0, 2.32]]}, {"site": "B", "mean": 2.16, "tensor": [[2.86, 0, -0.02], [0, 0.53, 0], [0.04, 0, 3.1]]}, {"site": "O1", "mean": -1.86, "tensor": [[-2.71, 0, -0.14], [0, -1.49, 0], [-0.15, 0, -1.39]]}, {"site": "O2", "mean": -1.88, "tensor": [[-1.69, 0, -0.39], [0, -1.43, 0], [-0.41, 0, -2.51]]}, {"site": "O3", "mean": -1.88, "tensor": [[-1.97, 0, 0.6], [0, -1.34, 0], [0.51, 0, -2.33]]}, {"site": "F", "mean": -1.32, "tensor": [[-1.4, 0, -0.03], [0, -1.2, 0], [0.03, 0, -1.38]]}]}, "ground_state": {"method": "r²SCAN+U", "program": "dft", "energy_above_hull_meV_per_atom": 0, "magnetic_order": "antiferromagnetic"}, "notes_on_the_results": {"notes": ["The remaining notes are on the crystal's structure and ground state.", "In rougher runs, whose k-points may differ, another magnetic order lies only 2.6 meV per Mn above the one that is given, and has a gap in r²SCAN+U that is about 0.4 eV narrower.", "In its magnetic order, a distortion shifts atoms by up to 0.01 Å, which is averaged out in the structure that is given."]}, "run_times": {"this_property": ["HSE06 single point (56 atoms, 6 k-points, spin-polarised): 96 s on 16 vCPUs (Intel Xeon).", "HSE06 DFPT permittivity and Born charges with their ground state (56 atoms, 6 k-points, further k-points of its own for the field's response, spin-polarised): 21 min on 32 vCPUs (Intel Xeon).", "Together these used 12 vCPU-hours."]}}